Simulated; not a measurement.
{"series": "Films of Nb2AlC (211 MAX phase) with diffuse faces", "what_changes": "the face and the current's direction", "about": "These values are gathered from the members' own records, and the series may have further members that aren't given here. A pair of members is compared in the methods that have both. The methods disagree on it if two put it in opposite orders, each by more than any stated margin, and it's otherwise too close to tell if one is within that margin. Signs are counted likewise. A percentage is null where the mean size is within the margin. Agreement between methods doesn't show that they're right.", "quantities": [{"quantity": "the resistivity at 10 nm and 295 K, in µΩ cm", "methods_and_checks": ["Plane-wave PAW DFT, on perfect crystals, each at its functional's own 0 K lattice. Each film or square line is a flawless single crystal at 295 K, with the bulk's bands, and with walls that are assumed to scatter every electron diffusely. Grain boundaries, liners, surface states and confinement are left out, so the narrowest widths only show that model's limit. It's solved in the relaxation-time approximation, in which each state takes the transport time of the nearest patch of the Fermi surface in the bulk's full Boltzmann solution for scattering by phonons. A mean is over 192 evenly spread orientations, as for long grains in series. This model passed its lab check on elemental metals' films. With diffuse faces the main method differed from 16 measured rises in resistivity of thin single-crystal films, of 6 elemental metals and nearly all from one laboratory, by 39% on average (12 too low), where our limit for passing is 50%, and gave about half of the one magnet's. It differed from 12 less certain values by a factor of 1.5 on average. An earlier study of this model missed a stricter limit on more films. Lines are unchecked. No compound has a firm check. The indices count a conventional cell whose a, b and c are 3.11, 3.11 and 13.95 Å."], "members": [{"member": "(0001), with the current along [11-20]", "r²SCAN": 13.9, "PBEsol": 14.3, "RPBE": 16.1, "r²SCAN with spin–orbit coupling": 14.0}, {"member": "(0001), with the current at right angles to [11-20]", "r²SCAN": 13.9, "PBEsol": 14.3, "RPBE": 16.1, "r²SCAN with spin–orbit coupling": 14.0}, {"member": "(10-10), with the current along [-12-10]", "r²SCAN": 16.5, "PBEsol": 16.8, "RPBE": 18.7, "r²SCAN with spin–orbit coupling": 16.7}, {"member": "(10-10), with the current at right angles to [-12-10]", "r²SCAN": 82.4, "PBEsol": 74.1, "RPBE": 80.7, "r²SCAN with spin–orbit coupling": 87.4}, {"member": "(11-20), with the current along [1-100]", "r²SCAN": 17.9, "PBEsol": 17.9, "RPBE": 19.8, "r²SCAN with spin–orbit coupling": 18.2}, {"member": "(11-20), with the current at right angles to [1-100]", "r²SCAN": 83.7, "PBEsol": 75.5, "RPBE": 82.0, "r²SCAN with spin–orbit coupling": 88.7}, {"member": "(10-11), with the current along [-12-10]", "r²SCAN": 16.5, "PBEsol": 16.9, "RPBE": 18.8, "r²SCAN with spin–orbit coupling": 16.7}, {"member": "(10-11), with the current at right angles to [-12-10]", "r²SCAN": 80.7, "PBEsol": 72.6, "RPBE": 79.0, "r²SCAN with spin–orbit coupling": 85.4}], "agreement": {"margin": 0.4, "all methods": {"on_each_member's_sign": {"agree": 8, "disagree": 0}, "on_each_pair's_order": {"agree": 26, "disagree": 0, "too_close_to_tell": 2}}, "PBEsol against r²SCAN": {"on_each_member's_sign": {"agree": 8, "disagree": 0}, "on_each_pair's_order": {"agree": 26, "disagree": 0, "too_close_to_tell": 2}, "mean_difference": -2.89, "mean_absolute_difference_as_percent_of_the_mean_size": 8.0, "mean_absolute_difference_in_changes_between_members_as_percent_of_their_mean_size": 12.7}, "RPBE against r²SCAN": {"on_each_member's_sign": {"agree": 8, "disagree": 0}, "on_each_pair's_order": {"agree": 26, "disagree": 0, "too_close_to_tell": 2}, "mean_difference": 0.712, "mean_absolute_difference_as_percent_of_the_mean_size": 4.9, "mean_absolute_difference_in_changes_between_members_as_percent_of_their_mean_size": 5.8}, "r²SCAN with spin–orbit coupling against r²SCAN": {"on_each_member's_sign": {"agree": 8, "disagree": 0}, "on_each_pair's_order": {"agree": 26, "disagree": 0, "too_close_to_tell": 2}, "mean_difference": 1.95, "mean_absolute_difference_as_percent_of_the_mean_size": 4.8, "mean_absolute_difference_in_changes_between_members_as_percent_of_their_mean_size": 7.1}}}]}